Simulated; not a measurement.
{"formula": "Nb3Ru4Al", "space_group": "P4/mmm", "property": "orbital make-up of the electronic states", "method": {"name": "r²SCAN, with Löwdin's projections of the states", "program": "our DFT code", "known_error": "In our tests on 61 crystals, our DFT code and VASP agreed within 0.05 eV on a centre and 1 point on a share nine times in ten, but another choice of orbitals often changes a share by 10 to 60% of itself, and typically moves a centre by 0.1 eV, or by 0.3 for an early metal's d and 0.7 for a metal's p."}, "notes": ["Our DFT code projects the states on free atoms' orbitals, made orthogonal by Löwdin's method, and our own script averages over energy, so counts and shares are approximate.", "A shell's centre is the mean energy of the middle 80% of its filled states, over all its element's atoms, and its marks are the means around their 10% and 90% points. Its count includes its share of the bonds, so a formally empty shell has one too.", "Energies are from the Fermi level, and states are counted down to −12 eV, or −17 for Nb 4d and Al 3p. A shell may have gaps between its marks, so its centre is a mean and needn't be a level. Weight in a distant band can pull a mark far out, and the centre too.", "Densities of states are of both spins, and are converged to about 5%, except beside narrow peaks and in dips. Those at the Fermi level are averaged over about 0.1 eV, so beside a steep edge they take in its tail.", "The rest of the states lies in shells that aren't named, such as most elements' outer s, or in no orbital, as between the atoms. Most metals' empty p shells aren't projected on, so their neighbours' counts and shares take in part of that weight."], "caution": "The crystal's structure or ground state is in some doubt; see the notes after the results.", "structure": {"cell": {"a": 3.086, "c": 12.798}, "sites": [["Nb", "1a", 0, 0, 0], ["Nb", "2g", 0, 0, 0.261], ["Ru", "2h", 0.5, 0.5, 0.1393], ["Ru", "2h", 0.5, 0.5, 0.3827], ["Al", "1b", 0, 0, 0.5]], "relaxed_in": "r²SCAN", "starting_structure": "a calculated one from the Alexandria database"}, "values": {"filled_shells": {"Nb 4d": {"electrons_per_atom": 4.0, "centre_eV": -3.34, "lower_mark_eV": -5.2, "upper_mark_eV": -0.8}, "Ru 4d": {"electrons_per_atom": 7.3, "centre_eV": -3.17, "lower_mark_eV": -5.0, "upper_mark_eV": -1.4}, "Al 3p": {"electrons_per_atom": 2.1, "centre_eV": -4.03, "lower_mark_eV": -7.0, "upper_mark_eV": -1.2}}, "states_at_the_fermi_level_per_eV_per_atom": 0.51, "mean_states_per_eV_per_atom_in_ranges_from_the_fermi_level": {"−1.5 to 0 eV": 0.51, "−0.3 to 0 eV": 0.59, "0 to 0.3 eV": 0.54, "0 to 1.5 eV": 1.07}, "shares_at_the_fermi_level_percent": {"Nb 4d": 47, "Ru 4d": 41, "Al 3p": 3, "the rest": 9}, "states_at_the_fermi_level_per_eV_per_atom_of_its_element": {"Nb 4d": 0.64, "Ru 4d": 0.42, "Al 3p": 0.12}}, "ground_state": {"method": "r²SCAN", "program": "our DFT code", "energy_above_hull_meV_per_atom": 87, "magnetic_order": "ferromagnetic", "kind_of_order_is_decided_in_this_method": false}, "notes_on_the_results": {"notes": ["Within 1.5 eV of the Fermi level the density of states, per eV and atom and averaged over about 0.1 eV, is highest (1.39) at +1.15 eV. Within 1.5 eV of the Fermi level it is lowest (0.30) at −0.60 eV.", "The remaining notes are on the crystal's structure and ground state.", "The magnetic order is undecided, since the lowest states are too close to rank with confidence. DFT often gives a metal weak moments that the real one lacks, so this one's may not be real."]}, "run_times": {"this_property": ["Our DFT code, r²SCAN single point with density of states (8 atoms, 432 k-points, 2,646-point k-mesh for the density of states, spin-polarised): 26 s on 16 vCPUs (AMD EPYC)."]}}